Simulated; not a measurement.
{"material": "amorphous Si₀.₆Ba₀.₄O₁.₆ on GaN", "family": "amorphous insulators on GaN and silicon carbide", "design": {"channel": "GaN", "host": "Si", "guest": "Ba", "share": 0.4, "nitrogen": 0}, "what": "one cell of amorphous Si₀.₆Ba₀.₄O₁.₆", "formula": "Ba16O64Si24", "method": "Quenched from the melt with the learned potential PET-MAD, which also gave the vibrations, and relaxed with its cell in r²SCAN (our DFT code). The gap with vibrations is from one snapshot, so its difference from the gap at rest is noisy. A gap is at Γ. It passes over one filled level for every 20 anions, and up to as many empty ones that are spread over fewer than ten atoms. The optical permittivity is from r²SCAN in VASP.", "check_against_measurements": {"summary": "Barriers for holes were compared with 18 photoemission values from three groups, mostly of simple oxides on GaN. A change of insulator within one group's values was 0.63 eV off, against 1.03 eV for predicting no change, but among the metal oxides alone it was hardly better than predicting no change. Barriers for electrons failed the same check (1.6 eV off, no better than no change), and oxynitrides, the interface's own dipole and the other properties are unchecked.", "properties": {"barrier for holes": {"bar": "missed, with an error in a change of 0.63 eV, where 0.5 was allowed and predicting no change gives 1.03", "least_change_taken_as_resolved": "0.65 eV"}}, "failed": {"barrier for electrons": "an error in a change of 1.63 eV, against a bar of 0.50 and 1.60 for predicting no change"}}, "known_limit": "Against 12 measured cases on GaN and SiC, ten of this method's conduction edges were within about 0.8 eV, as often high as low. MgO's was about 3 eV too low, and that of an oxide of Al and Ti 1.5 eV too high. So a change in the barrier for electrons between insulators was no better than predicting none.", "caveats": ["By our own rule, a cell is partly crystallised if its cations' strongest Bragg peak is over half a perfect crystal's. Glassy ones have 0.15 to 0.4 of it, and some lie between.", "The hybrid's gaps of these glasses can miss those of real films by about 2 eV either way. Silica's is 9.9 eV against a measured 8.9 (Afanas'ev and Stesmans, 2000), and MgO's barriers on GaN are 2.3 eV for holes and 0.1 for electrons, against a measured 1.2 and 2.8 (Supardan and colleagues, 2019)."], "quench_ps": 13.8, "partly_crystallised": false, "density_g_cm3": 3.738, "optical_permittivity_zz": 2.596, "gap_ev": {"r2scan": 4.684, "hse06": 5.701, "dielectric_dependent_pbe0": 7.718, "dielectric_dependent_pbe0_with_vibrations": 7.597}, "cations": {"Ba": {"anions_around": 6.188, "median_bond_angstrom": 2.754}, "Si": {"anions_around": 4.0, "median_bond_angstrom": 1.637}}, "largest_force_left_ev_angstrom": 0.29, "structure_from_learned_potential": {"lattice_angstrom": [[12.045, 0.0, 0.0], [0.0, 12.045, 0.0], [0.0, 0.0, 12.045]], "sites_fractional": [["Ba", 0.49, 0.2623, 0.5525], ["Ba", 0.1529, 0.0875, 0.3236], ["O", 0.3504, 0.5437, 0.4732], ["Si", 0.8157, 0.8266, 0.9084], ["O", 0.7079, 0.2755, 0.6035], ["O", 0.0565, 0.2102, 0.1105], ["O", 0.703, 0.3992, 0.1666], ["Si", 0.1868, 0.6901, 0.0279], ["O", 0.4677, 0.5882, 0.797], ["Si", 0.0605, 0.8076, 0.2238], ["Ba", 0.528, 0.6882, 0.9819], ["O", 0.4832, 0.8748, 0.4759], ["Si", 0.6814, 0.3835, 0.8331], ["Si", 0.3933, 0.0271, 0.6708], ["Ba", 0.8821, 0.934, 0.4141], ["Ba", 0.6402, 0.1629, 0.2496], ["O", 0.5249, 0.757, 0.2139], ["O", 0.1233, 0.7605, 0.3381], ["O", 0.1297, 0.5725, 0.0607], ["O", 0.8639, 0.4232, 0.5984], ["O", 0.5658, 0.3893, 0.7584], ["Ba", 0.5931, 0.5541, 0.3302], ["Si", 0.3349, 0.4277, 0.3883], ["O", 0.379, 0.4325, 0.6669], ["Si", 0.2898, 0.4757, 0.5764], ["O", 0.5318, 0.0143, 0.6751], ["O", 0.8925, 0.9271, 0.8684], ["Si", 0.3922, 0.9666, 0.4311], ["Si", 0.7635, 0.3713, 0.5224], ["O", 0.3814, 0.3902, 0.878], ["O", 0.3682, 0.1427, 0.7323], ["O", 0.8829, 0.7684, 0.0163], ["O", 0.6226, 0.093, 0.4852], ["O", 0.6502, 0.9392, 0.1704], ["Si", 0.9644, 0.3433, 0.6456], ["O", 0.5206, 0.2886, 0.1173], ["Si", 0.6392, 0.8182, 0.2301], ["Si", 0.853, 0.6997, 0.126], ["O", 0.7407, 0.0752, 0.6772], ["O", 0.3211, 0.6888, 0.0399], ["O", 0.7719, 0.4727, 0.8051], ["O", 0.6851, 0.8972, 0.5657], ["Si", 0.7706, 0.2038, 0.6982], ["Si", 0.591, 0.3966, 0.0858], ["O", 0.6637, 0.0899, 0.019], ["O", 0.6701, 0.4565, 0.496], ["O", 0.2505, 0.2416, 0.0035], ["Si", 0.0971, 0.6377, 0.5976], ["O", 0.5277, 0.512, 0.1033], ["O", 0.4543, 0.3746, 0.371], ["O", 0.6982, 0.8715, 0.9665], ["O", 0.1024, 0.1012, 0.9248], ["O", 0.0212, 0.3015, 0.5282], ["Ba", 0.7835, 0.6276, 0.6449], ["O", 0.1997, 0.5495, 0.64], ["Ba", 0.0995, 0.8871, 0.7876], ["Si", 0.6081, 0.8227, 0.48], ["O", 0.7876, 0.7285, 0.8251], ["O", 0.8518, 0.1779, 0.1842], ["O", 0.1464, 0.7877, 0.123], ["Si", 0.8207, 0.4667, 0.1772], ["O", 0.2798, 0.888, 0.4138], ["O", 0.2659, 0.3661, 0.4979], ["Ba", 0.2055, 0.2671, 0.798], ["O", 0.3687, 0.0523, 0.5348], ["O", 0.4964, 0.9435, 0.0079], ["O", 0.7388, 0.7382, 0.1844], ["O", 0.2153, 0.0588, 0.123], ["O", 0.6389, 0.3817, 0.9602], ["Ba", 0.3966, 0.7243, 0.6407], ["Si", 0.949, 0.2475, 0.4259], ["Si", 0.1619, 0.8281, 0.4519], ["Si", 0.6418, 0.0244, 0.5961], ["O", 0.0761, 0.9187, 0.4918], ["O", 0.6, 0.6986, 0.5211], ["O", 0.0264, 0.684, 0.6994], ["O", 0.4147, 0.0285, 0.3185], ["O", 0.1413, 0.7317, 0.9095], ["O", 0.0106, 0.2868, 0.3092], ["O", 0.8358, 0.5704, 0.0864], ["O", 0.9554, 0.7185, 0.2129], ["O", 0.9224, 0.3836, 0.1386], ["Ba", 0.8771, 0.1136, 0.9639], ["Ba", 0.9806, 0.5702, 0.8836], ["Ba", 0.3487, 0.8893, 0.1528], ["Si", 0.9552, 0.259, 0.1847], ["O", 0.7237, 0.2499, 0.8166], ["O", 0.2555, 0.4471, 0.2871], ["O", 0.1864, 0.7371, 0.5498], ["O", 0.6724, 0.8388, 0.3611], ["O", 0.9028, 0.2276, 0.6946], ["O", 0.9538, 0.1175, 0.4283], ["Ba", 0.0551, 0.529, 0.3068], ["Ba", 0.4704, 0.1755, 0.9387], ["O", 0.0257, 0.5869, 0.5009], ["O", 0.8296, 0.5184, 0.2966], ["Ba", 0.3101, 0.4435, 0.0804], ["Si", 0.6249, 0.9644, 0.034], ["Si", 0.4483, 0.4575, 0.7859], ["Si", 0.1614, 0.1463, 0.0379], ["O", 0.3308, 0.9167, 0.7074], ["O", 0.823, 0.2996, 0.4234], ["O", 0.0407, 0.394, 0.7378], ["O", 0.0193, 0.93, 0.2457]]}, "structure_after_r2scan": {"lattice_angstrom": [[11.657, -0.214, 0.188], [-0.214, 12.273, -0.297], [0.188, -0.297, 12.111]], "sites_fractional": [["Ba", 0.481, 0.2527, 0.5509], ["Ba", 0.173, 0.105, 0.29], ["O", 0.3829, 0.5185, 0.437], ["Si", 0.8207, 0.8132, 0.906], ["O", 0.697, 0.2851, 0.6119], ["O", 0.0602, 0.2063, 0.1066], ["O", 0.6968, 0.3946, 0.1837], ["Si", 0.191, 0.6966, 0.0346], ["O", 0.5137, 0.5947, 0.7995], ["Si", 0.0613, 0.7982, 0.245], ["Ba", 0.5468, 0.6473, 0.0123], ["O", 0.4741, 0.8745, 0.4654], ["Si", 0.6828, 0.3826, 0.846], ["Si", 0.3853, 0.0383, 0.6749], ["Ba", 0.8954, 0.9413, 0.435], ["Ba", 0.6206, 0.1546, 0.2632], ["O", 0.5108, 0.7566, 0.2191], ["O", 0.085, 0.7605, 0.3717], ["O", 0.1174, 0.5839, 0.0211], ["O", 0.8531, 0.4373, 0.5829], ["O", 0.5561, 0.3799, 0.7901], ["Ba", 0.5891, 0.554, 0.3312], ["Si", 0.3331, 0.3936, 0.3787], ["O", 0.436, 0.4561, 0.643], ["Si", 0.3356, 0.4864, 0.5615], ["O", 0.5283, 0.0296, 0.6758], ["O", 0.8883, 0.9267, 0.8934], ["Si", 0.3827, 0.9633, 0.4305], ["Si", 0.7528, 0.3657, 0.5165], ["O", 0.3457, 0.443, 0.8503], ["O", 0.3629, 0.1599, 0.726], ["O", 0.8764, 0.7478, 0.01], ["O", 0.6229, 0.0968, 0.4832], ["O", 0.6338, 0.9277, 0.1444], ["Si", 0.9623, 0.3705, 0.6275], ["O", 0.5347, 0.256, 0.0994], ["Si", 0.6297, 0.8225, 0.2227], ["Si", 0.8476, 0.6932, 0.1258], ["O", 0.7476, 0.0878, 0.6675], ["O", 0.329, 0.6732, 0.0328], ["O", 0.77, 0.4733, 0.8043], ["O", 0.6788, 0.9079, 0.558], ["Si", 0.7716, 0.2172, 0.6933], ["Si", 0.5901, 0.3761, 0.095], ["O", 0.648, 0.0515, 0.9751], ["O", 0.6507, 0.4339, 0.4814], ["O", 0.2459, 0.2569, 0.9791], ["Si", 0.1461, 0.6502, 0.618], ["O", 0.5065, 0.4762, 0.1223], ["O", 0.436, 0.314, 0.3534], ["O", 0.6859, 0.8305, 0.95], ["O", 0.0909, 0.1137, 0.9057], ["O", 0.0233, 0.33, 0.5082], ["Ba", 0.7079, 0.6144, 0.661], ["O", 0.2557, 0.5673, 0.6316], ["Ba", 0.0895, 0.9135, 0.7926], ["Si", 0.6047, 0.8328, 0.465], ["O", 0.8256, 0.729, 0.8017], ["O", 0.8426, 0.1749, 0.1754], ["O", 0.1646, 0.7496, 0.1662], ["Si", 0.8237, 0.4588, 0.1824], ["O", 0.2586, 0.8989, 0.4042], ["O", 0.2784, 0.3692, 0.5111], ["Ba", 0.1971, 0.2881, 0.7783], ["O", 0.3583, 0.0434, 0.5408], ["O", 0.4788, 0.899, 0.9828], ["O", 0.7253, 0.7337, 0.1781], ["O", 0.2349, 0.0726, 0.08], ["O", 0.66, 0.3952, 0.9778], ["Ba", 0.342, 0.7491, 0.8091], ["Si", 0.9535, 0.2498, 0.4184], ["Si", 0.1555, 0.8309, 0.4719], ["Si", 0.6406, 0.0335, 0.5922], ["O", 0.0702, 0.9055, 0.5439], ["O", 0.6183, 0.7084, 0.4868], ["O", 0.1247, 0.7026, 0.7398], ["O", 0.4115, 0.0287, 0.3219], ["O", 0.1743, 0.7939, 0.9523], ["O", 0.004, 0.2901, 0.2986], ["O", 0.8275, 0.5623, 0.0982], ["O", 0.9447, 0.7245, 0.215], ["O", 0.92, 0.3754, 0.128], ["Ba", 0.8566, 0.1197, 0.9577], ["Ba", 0.974, 0.5788, 0.8598], ["Ba", 0.3441, 0.8871, 0.1494], ["Si", 0.9506, 0.2571, 0.1765], ["O", 0.7296, 0.2549, 0.8192], ["O", 0.2391, 0.4107, 0.2908], ["O", 0.2163, 0.7417, 0.5418], ["O", 0.6693, 0.8678, 0.3461], ["O", 0.9054, 0.2515, 0.6731], ["O", 0.9806, 0.1256, 0.4247], ["Ba", 0.0521, 0.5265, 0.3611], ["Ba", 0.4444, 0.1358, 0.9383], ["O", 0.0424, 0.5927, 0.555], ["O", 0.844, 0.5064, 0.3037], ["Ba", 0.2818, 0.4476, 0.0729], ["Si", 0.6107, 0.9313, 0.0063], ["Si", 0.458, 0.4732, 0.7795], ["Si", 0.1603, 0.1562, 0.014], ["O", 0.3213, 0.943, 0.7384], ["O", 0.8173, 0.2816, 0.4272], ["O", 0.0411, 0.4199, 0.7207], ["O", 0.0469, 0.9263, 0.2537]]}, "run_times": ["r²SCAN and HSE06 on the channel's crystal in our DFT code (4 atoms): 11 s on 16 vCPUs (Intel Xeon).", "melt, quench and vibrations of the glass with PET-MAD, 6 runs (104 atoms): 977 to 2,021 s each on 4 vCPUs (AMD EPYC, Intel Xeon).", "r²SCAN relaxation of the glass in our DFT code, 6 runs (104 atoms): 149 to 1,485 s each on 16 vCPUs (AMD EPYC, Intel Xeon).", "levels of the glass in our DFT code, once with HSE06 and twice with dielectric-dependent PBE0, 6 runs (104 atoms): 160 to 282 s each on 16 vCPUs (AMD EPYC).", "melt and quench of the insulator on the channel with PET-MAD, 10 runs (289 atoms): 1,149 to 2,038 s each on 16 vCPUs (AMD EPYC).", "r²SCAN relaxation of the stack in our DFT code, 10 runs (379 atoms): 399 to 602 s each on 16 vCPUs (AMD EPYC)."]}